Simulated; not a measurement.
{"formula": "LiYP4O12", "space_group": "C2/c", "property": "band gap under pressure", "method": {"name": "r²SCAN, from cells of slightly less and more volume with the shape and atoms relaxed, at 0 K", "program": "dft", "known_error": "In our tests of r²SCAN on nine mostly stiff crystals without moments, the gap's dE/d ln V was on average 1.0 eV from the measured one and its dE/dP 7 meV per GPa, though a soft crystal's error per GPa can be many times that."}, "notes": ["The remaining notes are on the crystal's structure and ground state.", "The gap in r²SCAN is typically 20 to 30% too narrow, by our tests."], "structure": {"cell": {"a": 16.26, "b": 7.025, "c": 9.581, "beta": 126.13}, "sites": [["Li", "4e", 0, 0.2065, 0.25], ["Y", "4e", 0, 0.7028, 0.25], ["P", "8f", 0.1372, 0.0531, 0.615], ["P", "8f", 0.1461, 0.3489, 0.1953], ["O", "8f", 0.0646, 0.0038, 0.4271], ["O", "8f", 0.0703, 0.4149, 0.2244], ["O", "8f", 0.1129, 0.2171, 0.683], ["O", "8f", 0.1279, 0.3833, 0.0261], ["O", "8f", 0.1567, 0.1245, 0.2338], ["O", "8f", 0.2449, 0.0792, 0.6477]], "relaxed_in": "r²SCAN", "starting_structure": "a calculated one from the Materials Project"}, "values": {"gap_slope_with_pressure_meV_per_GPa": 59.4, "gap_slope_with_log_volume_eV": -3.49, "least_direct_gap_slope_with_log_volume_eV": -3.55, "hydrostatic_bulk_modulus_GPa": 58.8}, "ground_state": {"method": "r²SCAN", "program": "dft", "energy_above_hull_meV_per_atom": 0, "band_gap_eV": 6.95, "magnetic_order": "none"}, "notes_on_the_results": {"notes": ["With 2% less and more volume (steps of 0.02 in ln V), and the shape and atoms relaxed, the pressure changes by +1.22 and −1.13 GPa, which is a bulk modulus of 58.8 GPa. Each 1% of volume changes a by 0.26%, b by 0.32% and c by 0.47%, and the angles too.", "The r²SCAN gap changes by +69 meV when squeezed and by −71 meV when stretched, so dE/d ln V is −3.49 eV and dE/dP is 59.4 meV per GPa.", "The least direct gap changes by +68 meV when squeezed and by −74 meV when stretched, so its dE/d ln V is −3.55 eV and its dE/dP is 60.3 meV per GPa."]}, "run_times": {"this_property": ["r²SCAN relaxation in a fixed cell, 9 runs (36 atoms, 96 k-points): from 21 s (2 steps) to 54 s (7 steps) on 16 vCPUs (AMD EPYC), summing to 5.4 min.", "r²SCAN single point with band energies, 3 runs (36 atoms, 24 k-points, bands at 51 k-points): 13 to 18 s each on 16 vCPUs (AMD EPYC), summing to 45 s.", "Together these used 98 vCPU-minutes."]}}